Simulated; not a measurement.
{"formula": "CuGaS2", "space_group": "I-42d", "property": "core-level shift in X-ray photoemission", "of": {"line": "Ga 2p", "reference": "gallium, in space group 64"}, "method": {"name": "r²SCAN without spin–orbit coupling, with a core electron taken out of one atom in a supercell of 64 atoms, and the valence electrons relaxed (ΔSCF). Our own script subtracts the reference crystal's result", "program": "VASP 6.6.1, with our DFT code and pydefect 0.10.1 for a charged supercell's images", "known_error": "In our tests on 31 lines of mostly covalent crystals with a gap and no oxygen or halogen, it missed the measured shifts by 0.3 eV on average, usually too high, and by about 0.9 in diamond, AlN and ZnS, while in ionic oxides most shifts were about 1 eV too high."}, "notes": ["The hole leaves the supercell charged. The screening part includes a correction of +0.26 eV for its periodic images, with the electrons' permittivity of 7.4 that our DFT code gives in r²SCAN.", "Counted from the valence band's top, as the known error's measurements of such crystals are too, a shift tells as much of that top as of the atom's charge. Counted from the Fermi level, as most spectra are, the line would lie higher by up to that top's real distance from the conduction band. The top is r²SCAN's, whose error differs between kinds of state, so a small shift between two crystals with unlike tops may be the functional's.", "A positive shift is a higher binding energy than the reference's. The initial-state part is from the level's depth in the ground state, and the screening part is positive where the hole is screened less well than in the reference. Satellites, vibrations and surfaces are left out.", "The level's depth is from the crystal's own cell, and the screening part from two runs of the supercell with the same settings, with the hole and without. There the hole's atom is a species of its own, and the others may have softer PAW files.", "The reference was calculated at its measured structure.", "The remaining notes are on the crystal's structure and ground state.", "r²SCAN puts Cu's and Ag's filled d levels too high, so such a compound's gap is typically 0.6 to 1.1 eV too narrow, and can close."], "structure": {"cell": {"a": 5.319, "c": 10.511}, "sites": [["Cu", "4a", 0, 0, 0], ["Ga", "4b", 0, 0, 0.5], ["S", "8d", 0.25, 0.25, 0.125]], "relaxed_in": "r²SCAN", "starting_structure": "a measured one from the Crystallography Open Database"}, "values": {"binding_energy_from_the_valence_band_top_eV": 1117.57, "binding_energy_shift_eV": 1.17, "initial_state_part_eV": 0.28, "screening_part_eV": 0.88, "counted_from": "the valence band's top", "reference_counted_from": "the Fermi level"}, "ground_state": {"method": "r²SCAN", "program": "our DFT code", "energy_above_hull_meV_per_atom": 0, "magnetic_order": "none"}, "run_times": {"this_property": ["Our DFT code, r²SCAN DFPT permittivity and Born charges with their ground state (8 atoms, 147 k-points, 147-point k-mesh for the density and further k-points of its own for the field's response): 20 s on 16 vCPUs (AMD EPYC).", "pydefect, image-charge correction: 1 s on 4 vCPUs (AMD EPYC).", "Its runs, timed or not, include those on its reference."]}}